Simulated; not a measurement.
{"formula": "RbBiIF3", "space_group": "C2/m", "property": "electric field gradients and quadrupole couplings", "method": {"name": "r²SCAN", "program": "dft", "known_error": "In our tests on 74 crystals, 83 quadrupole couplings of various elements lay typically 10% from the measured ones, and within 25% four times in five, though small ones can be far off."}, "notes": ["The gradients are for atoms at rest. Vzz is the tensor's principal value of largest size. A coupling is the size of eQVzz/h, for the isotope's tabulated quadrupole moment Q (Stone, IAEA, INDC(NDS)-0833, 2021, and for Bi arXiv:2503.19488). A site's number counts its element's sites in the structure's order. The gradients are calculated with harder PAW data than usual, which can change the gradients at elements other than Bi by about a tenth.", "Spin–orbit coupling is left out, which can move the gradients at and beside Bi and I. In our tests it moved some heavy elements' by next to nothing, and Bi's in Bi₂Se₃ by over half.", "The remaining notes are on the crystal's structure and ground state.", "Without spin–orbit coupling, the gap in r²SCAN of a compound of Pb, Bi or Po can be far wider than the real one, as it is in PbTe and Bi₂Te₃.", "With spin–orbit coupling a gap in r²SCAN is usually too narrow, so it needn't be nearer the real one than the gap without."], "caution": "Some of these results are doubtful; see the notes after them.", "values": {"sites": {"Rb": {"Vzz_1e21_V_per_m2": 1.92, "asymmetry": 0.39, "isotope": "87Rb", "quadrupole_coupling_size_MHz": 6.19, "highest_NQR_line_MHz": 3.17}, "Bi": {"Vzz_1e21_V_per_m2": -34.3, "asymmetry": 0.92, "Vzz_axis": "along c", "isotope": "209Bi", "quadrupole_coupling_size_MHz": 350, "highest_NQR_line_MHz": 54.1}, "I": {"Vzz_1e21_V_per_m2": -5.34, "asymmetry": 0.59, "isotope": "127I", "quadrupole_coupling_size_MHz": 88.9, "highest_NQR_line_MHz": 25.2}, "F1": {"Vzz_1e21_V_per_m2": 9.32, "asymmetry": 0.42}, "F2": {"Vzz_1e21_V_per_m2": 9.98, "asymmetry": 0.2}, "F3": {"Vzz_1e21_V_per_m2": 10.5, "asymmetry": 0.15}}}, "structure": {"cell": {"a": 15.435, "b": 4.255, "c": 9.779, "beta": 114.74}, "sites": [["Rb", "4i", 0.1674, 0, 0.1211], ["Bi", "4i", 0.4792, 0, 0.2819], ["I", "4i", 0.145, 0, 0.5655], ["F", "4i", 0.0295, 0, 0.8066], ["F", "4i", 0.3499, 0, 0.0874], ["F", "4i", 0.4297, 0, 0.8258]], "relaxed_in": "r²SCAN", "starting_structure": "a calculated one from the Alexandria database"}, "ground_state": {"method": "r²SCAN", "program": "dft", "energy_above_hull_meV_per_atom": 25, "magnetic_order": "none"}, "notes_on_the_results": {"notes": ["By Löwdin's projections, Bi's p orbital along the axis of Vzz holds 0.56 electrons, and the two across it 0.48 each on average. These counts move charge from anions to cations, so they compare only between sites with like neighbours, and to about 0.03 electron. In our tests an imbalance of under 0.2 electron followed the gradient poorly.", "Where the asymmetry is near 1, Vzz's sign and axis say little."]}, "run_times": {"this_property": ["r²SCAN single point with electric field gradients (12 atoms, 144 k-points, 800 eV cutoff): 1.9 min on 4 vCPUs (Intel Xeon).", "r²SCAN single point (12 atoms, 144 k-points): 48 s on 4 vCPUs (Intel Xeon).", "Together these used 11 vCPU-minutes."]}}